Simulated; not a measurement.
{"material": "amorphous SiO₂/largely crystalline HfO₂ with an oxide layer of W", "family": "dipole layers between amorphous silica and largely crystalline hafnia", "design": {"dopant": "W", "codopant": null, "share": 50}, "added_cations_1e14_per_cm2": {"W": 7.26}, "method": "Learned potentials made this structure. NEP89 quenched the two films, and PET-MAD relaxed them, and then, with every mass set to 25 u, melted the middle of the stack at 5000 K, held it at 3200 K for 4.5 ps, cooled it to 1400 K in 9 ps and then to 100 K, and relaxed it. r²SCAN at 500 eV (PAW, Γ point, dipole correction) then relaxed it for up to 12 steps, towards 0.12 eV/Å. Atoms tagged 0 stayed where the potentials put them, and those tagged 2 moved as one body. The undoped stacks' and crystalline oxides' values were calculated beforehand in the DFT code, with the same PAW files. A threshold shift is the vacuum step of a blank, which is the same stack with a layer of HfO₂, less this stack's.", "check_against_measurements": "This method missed its check: for six elements, differences between mean shifts were 0.32 V off, where 0.25 was allowed and predicting no change gives 0.44. That supports a large change's direction, and not its size. The other quantities are unchecked. No measured shift was compared for W.", "limits": "There is no silicon channel, gate metal or fixed charge, and the layer was put at the interface by hand. The potentials have no explicit long-range electrostatics. PET-MAD's energies favour large dipoles more than r²SCAN's do, so it probably exaggerates differences between layers. The slab's free faces can set its gap. The melt's height is fixed by an assumed volume for each oxide, which the added thickness mostly repeats.", "note": "This is one small glass. Its step scatters from glass to glass by 0.6 to 1.2 V, depending on the layer, so only the mean of many is a prediction. A state's shares are as the DFT code divides it among the atoms, and another division would give other shares.", "zero_of_the_shifts": "The blank only adds HfO₂ to HfO₂, which should shift nothing, yet its vacuum step lies 0.26 ± 0.05 V from that of the stack with no layer, for an unknown cause. So the zero of these shifts is unsure by about that much, and those from the blank were mostly more negative than the measured ones. This layer's mean shift is negative from the blank and positive from the stack with no layer, so the calculation doesn't show which way it moves a threshold.", "threshold_shift_of_all_cells_V": {"mean": -0.239, "standard_error": 0.08, "cells": 127, "mean_from_the_stack_with_no_layer": 0.022}, "r2SCAN": {"vacuum_step_hafnia_less_silica_eV": 0.573, "slab_gap_eV": 1.382, "highest_filled_state_shares": {"Si": 0.0, "O": 0.95, "Hf": 0.05, "W": 0.0}, "lowest_empty_state_shares": {"Si": 0.03, "O": 0.39, "Hf": 0.0, "W": 0.58}, "threshold_shift_V": -2.052, "largest_force_left_eV_per_angstrom": 0.246, "dopants": {"W": {"effective_coordination_number": 4.15, "oxygen_bond_angstrom": 1.809, "share_of_its_oxygens_on_Si": 0.3, "share_of_its_oxygens_on_Hf": 0.23}}, "Si_O_Si_bridges": 43, "oxygens_on_one_Si": 10, "O_O_bonds": 0}, "structure_from_the_learned_potentials": {"cell_angstrom": [10.5, 10.5, 31.0], "elements": "Si O Si O O O O O O Si O O Si O O O Si O O O Si O O O Si O O O O O Si O Si Si Si Si Si Si O O O O O Si Si O O O Si O O Si O Si Si O O Si O Si O O O O Si O O O O O Si O O Hf O O O O O O O O Hf Hf O Hf O O Hf O O O O O O O O O Hf Hf Hf Hf Hf Hf Hf O Hf O O O O O Hf Hf Hf Hf O O O Hf O O O Hf O O O Hf O O O O O Hf Hf O O O O Hf O Hf O O O W O O O O O O O W O O O O O W O W W W O O W O O O O O W O O O", "tags": "00101001100001000111111100000101000011100011011011010110011001000110111021122122111211212121211222121211122111121121221122221122221212211212122111111111111111111111111111111111", "positions_angstrom": [[4.132, 8.754, 6.068], [2.688, 8.373, 5.366], [8.708, 0.068, 12.305], [7.721, 10.191, 6.429], [7.947, 9.17, 12.032], [3.812, 10.216, 6.676], [1.936, 1.716, 6.186], [4.286, 2.206, 10.466], [3.993, 8.963, 12.301], [5.612, 3.394, 6.78], [0.353, 2.418, 8.276], [10.269, 0.332, 6.782], [8.254, 7.881, 8.603], [9.307, 2.938, 10.461], [8.756, 3.938, 8.038], [3.432, 5.638, 8.486], [9.342, 2.672, 8.87], [2.179, 0.456, 10.866], [2.239, 7.619, 13.655], [6.746, 3.164, 10.644], [3.848, 7.728, 13.343], [4.696, 4.675, 10.648], [8.158, 3.996, 12.671], [1.628, 6.215, 10.299], [0.407, 1.832, 6.738], [3.043, 1.366, 8.456], [9.001, 9.326, 8.586], [4.945, 4.82, 6.356], [0.233, 7.231, 5.688], [7.527, 6.582, 12.614], [9.237, 6.753, 6.126], [3.445, 7.925, 9.926], [8.638, 3.799, 6.412], [2.546, 6.866, 9.111], [3.883, 5.871, 6.931], [1.753, 7.31, 6.213], [7.413, 7.743, 11.487], [7.259, 5.152, 13.394], [4.568, 10.206, 10.024], [9.83, 2.774, 5.911], [2.514, 5.866, 6.036], [5.71, 3.415, 8.384], [10.04, 0.208, 11.369], [1.03, 10.228, 11.765], [7.04, 8.724, 6.21], [7.534, 5.045, 14.98], [7.832, 1.382, 12.064], [8.46, 1.379, 8.392], [5.332, 3.338, 9.953], [0.921, 8.566, 11.431], [4.424, 7.41, 6.956], [7.639, 5.659, 16.535], [5.634, 8.903, 5.406], [4.38, 4.892, 12.201], [8.055, 2.885, 11.504], [9.16, 6.843, 7.749], [8.917, 5.226, 5.698], [3.47, 0.914, 9.95], [8.188, 7.332, 10.118], [3.354, 1.25, 6.887], [6.888, 8.104, 7.732], [5.009, 7.42, 14.34], [7.098, 3.296, 6.115], [4.581, 2.198, 6.376], [8.854, 0.055, 7.542], [10.221, 8.104, 14.445], [5.899, 7.967, 10.93], [1.863, 7.658, 7.833], [5.672, 4.817, 13.128], [3.623, 6.376, 12.26], [4.527, 8.776, 10.76], [8.114, 7.74, 5.463], [9.231, 1.53, 25.58], [6.914, 1.645, 20.297], [8.166, 5.024, 21.89], [6.422, 1.528, 25.63], [9.232, 5.032, 25.577], [0.214, 8.605, 21.653], [1.492, 3.279, 23.818], [3.987, 8.528, 25.581], [5.397, 8.511, 21.618], [2.049, 1.083, 18.124], [1.751, 8.378, 20.252], [0.026, 10.277, 25.206], [6.396, 9.825, 15.962], [4.356, 3.302, 21.492], [3.982, 1.535, 25.576], [5.481, 4.992, 21.691], [7.859, 1.53, 24.107], [5.426, 1.498, 21.725], [4.023, 6.778, 23.621], [2.397, 8.848, 18.216], [9.237, 8.531, 25.58], [4.459, 0.474, 17.52], [2.969, 6.728, 20.019], [3.979, 5.032, 25.581], [6.421, 5.028, 25.631], [4.016, 3.286, 23.621], [6.948, 4.961, 20.031], [5.276, 6.779, 25.206], [6.841, 8.309, 20.125], [2.61, 5.03, 24.105], [9.57, 3.276, 21.489], [9.536, 6.755, 21.457], [4.344, 6.702, 21.49], [6.742, 3.279, 23.817], [0.028, 6.779, 25.202], [0.517, 3.314, 20.039], [7.685, 9.137, 18.297], [8.145, 1.558, 22.023], [2.905, 1.651, 21.961], [9.268, 3.278, 23.623], [1.63, 5.041, 20.312], [1.827, 1.727, 20.168], [7.858, 5.03, 24.106], [4.314, 10.26, 21.51], [9.271, 10.278, 23.622], [1.172, 5.03, 25.628], [8.105, 8.569, 21.841], [9.566, 10.245, 21.624], [1.171, 1.528, 25.634], [6.428, 8.531, 25.632], [6.745, 10.278, 23.814], [5.271, 3.28, 25.204], [6.85, 7.074, 16.299], [9.324, 5.826, 16.623], [6.747, 6.78, 23.82], [5.279, 10.278, 25.205], [1.495, 10.28, 23.818], [4.021, 10.276, 23.624], [2.931, 2.071, 15.089], [9.271, 6.781, 23.62], [3.014, 3.36, 19.975], [2.614, 8.53, 24.107], [2.608, 1.53, 24.107], [2.9, 8.437, 21.984], [2.91, 5.018, 21.973], [1.498, 6.781, 23.812], [9.125, 0.118, 13.878], [0.022, 3.278, 25.207], [2.74, 10.291, 20.274], [7.863, 8.53, 24.108], [1.178, 8.528, 25.63], [5.84, 10.304, 19.856], [0.472, 6.756, 19.971], [1.494, 6.95, 12.036], [9.498, 9.83, 16.447], [0.187, 5.044, 21.789], [7.177, 4.963, 17.878], [4.163, 6.287, 16.779], [7.262, 1.178, 18.032], [1.297, 4.964, 18.106], [5.313, 8.483, 18.022], [6.187, 10.263, 17.626], [1.177, 10.22, 13.357], [8.247, 3.253, 20.017], [5.726, 6.668, 19.91], [1.325, 7.128, 16.431], [1.464, 10.221, 15.858], [5.056, 7.665, 16.361], [0.247, 5.988, 12.63], [0.639, 5.596, 16.626], [9.307, 10.453, 18.271], [10.446, 9.734, 14.843], [9.92, 1.524, 17.991], [3.776, 9.008, 15.957], [2.742, 10.207, 17.19], [0.115, 9.635, 19.173], [0.241, 1.334, 21.467], [0.819, 2.419, 13.34], [8.22, 6.75, 19.953], [1.305, 4.498, 15.246], [2.094, 3.225, 14.142], [8.486, 0.215, 20.004], [3.216, 3.929, 12.816], [5.734, 3.248, 19.894]]}, "structure_after_r2SCAN": {"cell_angstrom": [10.5, 10.5, 31.0], "elements": "Si O Si O O O O O O Si O O Si O O O Si O O O Si O O O Si O O O O O Si O Si Si Si Si Si Si O O O O O Si Si O O O Si O O Si O Si Si O O Si O Si O O O O Si O O O O O Si O O Hf O O O O O O O O Hf Hf O Hf O O Hf O O O O O O O O O Hf Hf Hf Hf Hf Hf Hf O Hf O O O O O Hf Hf Hf Hf O O O Hf O O O Hf O O O Hf O O O O O Hf Hf O O O O Hf O Hf O O O W O O O O O O O W O O O O O W O W W W O O W O O O O O W O O O", "tags": "00101001100001000111111100000101000011100011011011010110011001000110111021122122111211212121211222121211122111121121221122221122221212211212122111111111111111111111111111111111", "positions_angstrom": [[4.132, 8.754, 6.068], [2.688, 8.373, 5.366], [8.754, 0.183, 12.286], [7.721, 10.191, 6.429], [7.979, 9.3, 11.973], [3.812, 10.216, 6.676], [1.936, 1.716, 6.186], [4.308, 2.255, 10.463], [3.943, 9.052, 12.176], [5.612, 3.394, 6.78], [0.353, 2.418, 8.276], [10.269, 0.332, 6.782], [8.254, 7.881, 8.603], [9.31, 2.994, 10.447], [8.756, 3.938, 8.038], [3.432, 5.638, 8.486], [9.342, 2.672, 8.87], [2.194, 0.517, 10.776], [2.298, 7.707, 13.623], [6.762, 3.243, 10.641], [3.895, 7.858, 13.268], [4.702, 4.738, 10.63], [8.168, 4.142, 12.643], [1.643, 6.276, 10.32], [0.407, 1.832, 6.738], [3.043, 1.366, 8.456], [9.001, 9.326, 8.586], [4.945, 4.82, 6.356], [0.233, 7.231, 5.688], [7.534, 6.724, 12.584], [9.237, 6.753, 6.126], [3.505, 7.952, 9.814], [8.638, 3.799, 6.412], [2.546, 6.866, 9.111], [3.883, 5.871, 6.931], [1.753, 7.31, 6.213], [7.429, 7.868, 11.464], [7.27, 5.308, 13.364], [4.606, 10.263, 9.946], [9.83, 2.774, 5.911], [2.514, 5.866, 6.036], [5.71, 3.415, 8.384], [10.061, 0.306, 11.308], [1.054, 10.306, 11.674], [7.04, 8.724, 6.21], [7.569, 5.32, 14.936], [7.867, 1.498, 12.088], [8.46, 1.379, 8.392], [5.344, 3.396, 9.961], [0.946, 8.651, 11.35], [4.424, 7.41, 6.956], [7.756, 6.164, 16.359], [5.634, 8.903, 5.406], [4.386, 4.984, 12.186], [8.07, 2.994, 11.513], [9.16, 6.843, 7.749], [8.917, 5.226, 5.698], [3.51, 0.963, 9.936], [8.196, 7.366, 10.118], [3.354, 1.25, 6.887], [6.888, 8.104, 7.732], [5.104, 7.609, 14.205], [7.098, 3.296, 6.115], [4.581, 2.198, 6.376], [8.854, 0.055, 7.542], [10.349, 8.244, 14.068], [5.925, 8.075, 10.888], [1.863, 7.658, 7.833], [5.69, 4.928, 13.102], [3.656, 6.476, 12.217], [4.535, 8.831, 10.674], [8.114, 7.74, 5.463], [9.607, 2.144, 25.364], [7.234, 2.266, 20.055], [8.53, 5.642, 21.664], [6.798, 2.142, 25.414], [9.608, 5.646, 25.361], [0.559, 9.241, 21.407], [1.868, 3.893, 23.602], [4.363, 9.143, 25.365], [5.748, 9.131, 21.471], [2.198, 1.612, 17.896], [2.108, 8.973, 20.028], [0.402, 10.891, 24.99], [6.8, 10.719, 15.729], [4.697, 3.921, 21.28], [4.358, 2.149, 25.36], [5.828, 5.627, 21.485], [8.235, 2.144, 23.891], [5.776, 2.113, 21.502], [4.399, 7.392, 23.405], [2.751, 9.447, 17.956], [9.614, 9.145, 25.364], [4.616, 1.063, 17.143], [3.311, 7.327, 19.792], [4.355, 5.646, 25.365], [6.797, 5.642, 25.415], [4.393, 3.9, 23.405], [7.271, 5.598, 19.874], [5.652, 7.393, 24.99], [7.158, 8.959, 19.992], [2.987, 5.644, 23.889], [9.913, 3.873, 21.256], [9.895, 7.369, 21.244], [4.675, 7.327, 21.283], [7.118, 3.894, 23.601], [0.405, 7.393, 24.986], [0.855, 3.9, 19.802], [7.859, 9.752, 18.041], [8.519, 2.138, 21.773], [3.263, 2.25, 21.731], [9.644, 3.892, 23.407], [1.964, 5.637, 20.101], [2.179, 2.32, 19.96], [8.235, 5.644, 23.89], [4.646, 10.88, 21.293], [9.647, 10.892, 23.406], [1.548, 5.644, 25.412], [8.458, 9.198, 21.648], [9.879, 10.86, 21.413], [1.548, 2.142, 25.418], [6.804, 9.145, 25.416], [7.121, 10.892, 23.598], [5.647, 3.894, 24.988], [6.966, 7.555, 16.042], [9.441, 6.36, 16.351], [7.123, 7.395, 23.604], [5.655, 10.892, 24.989], [1.871, 10.894, 23.602], [4.398, 10.89, 23.408], [2.91, 2.455, 15.281], [9.648, 7.395, 23.404], [3.357, 3.955, 19.738], [2.99, 9.144, 23.891], [2.984, 2.144, 23.891], [3.253, 9.056, 21.749], [3.262, 5.624, 21.743], [1.874, 7.395, 23.596], [9.225, 0.241, 13.842], [0.398, 3.892, 24.991], [3.085, 10.896, 20.021], [8.24, 9.144, 23.892], [1.555, 9.142, 25.414], [6.116, 10.88, 19.659], [0.822, 7.354, 19.769], [1.487, 7.051, 12.049], [9.712, 9.7, 16.315], [0.538, 5.637, 21.56], [7.376, 5.553, 17.756], [4.212, 6.869, 16.767], [7.217, 1.929, 17.895], [1.393, 5.586, 17.89], [5.516, 9.135, 17.711], [6.37, 10.943, 17.375], [1.293, 10.396, 13.237], [8.583, 3.863, 19.796], [6.06, 7.336, 19.712], [1.389, 7.782, 16.253], [1.541, 10.586, 15.667], [5.151, 8.163, 16.196], [0.259, 6.042, 12.597], [0.758, 6.215, 16.416], [9.58, 10.701, 18.017], [10.576, 9.822, 14.71], [9.978, 1.724, 17.364], [4.004, 9.504, 15.594], [2.906, 10.808, 16.899], [0.483, 10.061, 18.878], [0.591, 1.902, 21.192], [0.728, 2.719, 13.625], [8.565, 7.414, 19.746], [1.507, 5.065, 15.101], [2.1, 3.531, 14.22], [8.83, 0.756, 19.7], [3.22, 4.009, 12.785], [6.072, 3.883, 19.719]]}, "run_times": ["melt and quench of 2 cells with the learned potential PET-MAD, 64 runs (176 atoms): 2,266 to 5,828 s each on 4 vCPUs (AMD EPYC, Intel Xeon).", "r²SCAN relaxation, 126 runs (176 atoms): 113 to 816 s each on 16 vCPUs (AMD EPYC, Intel Xeon).", "HSE06 single point, 4 runs (176 atoms): 574 to 992 s each on 16 vCPUs (AMD EPYC, Intel Xeon).", "r²SCAN relaxation (176 atoms): 554 s on 16 vCPUs (AMD EPYC)."]}